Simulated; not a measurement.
{"formula": "Li4GaSbO6", "space_group": "C2", "property": "Mössbauer parameters", "of": {"nucleus": "121Sb"}, "method": {"name": "r²SCAN", "program": "dft", "known_error": "In our tests its isomer shifts missed 16 measured ones by 0.5 mm/s on average, and its quadrupole couplings missed 83 measured ones of various elements, three of them Sb's, by 10% in the median."}, "notes": ["The parameters are for atoms at rest. Velocities are for the γ ray of 37.13 keV. The coupling is eQVzz, for the ground level's tabulated quadrupole moment Q of −543 mb (Stone, IAEA, INDC(NDS)-0833, 2021).", "The isomer shift is against InSb, from the density at the nucleus by a straight line that is fitted to the measured shifts of 16 sites. In our tests that line put InSb itself at +0.47 mm/s, and not at zero. How well it ranks similar crystals hasn't been tested.", "Spin–orbit coupling is left out, which can move the gradients at and beside Sb. In our tests it moved some heavy elements' by next to nothing, and Bi's in Bi₂Se₃ by over half.", "Where the asymmetry is near 1, the signs and Vzz's axis say little.", "The remaining notes are on the crystal's structure and ground state.", "The gap in r²SCAN is typically 20 to 30% too narrow, by our tests."], "structure": {"cell": {"a": 5.128, "b": 8.858, "c": 5.135, "beta": 109.62}, "sites": [["Li", "2a", 0, 0, 0], ["Li", "2a", 0, 0.3191, 0], ["Li", "2a", 0, 0.6714, 0], ["Li", "2b", 0, 0.1612, 0.5], ["Ga", "2b", 0, 0.8294, 0.5], ["Sb", "2b", 0, 0.4948, 0.5], ["O", "4c", 0.222, 0.6611, 0.7324], ["O", "4c", 0.2447, 0.4848, 0.2722], ["O", "4c", 0.2466, 0.8392, 0.2697]], "relaxed_in": "r²SCAN", "starting_structure": "a calculated one from the Open Quantum Materials Database"}, "values": {"sites": {"Sb": {"isomer_shift_mm_per_s": 7.98, "quadrupole_coupling_mm_per_s": -1.0, "Vzz_1e21_V_per_m2": 2.28, "asymmetry": 0.96, "Vzz_axis": "at 50° to its shortest bond (to O)"}}}, "ground_state": {"method": "r²SCAN", "program": "dft", "energy_above_hull_meV_per_atom": 0, "magnetic_order": "none"}, "notes_on_the_results": {"notes": ["By Löwdin's projections, Sb's valence shell holds 0.97 s and 1.84 p electrons, of which the p orbital along the axis of Vzz holds 0.62 electrons, and the two across it 0.61 each on average. These counts move charge from anions to cations, so they compare only between sites with like neighbours, and to about 0.03 electron. In our tests an imbalance of under 0.2 electron followed the gradient poorly. In a few test crystals an s electron was worth about −19 mm/s of shift, and a p electron +1."]}, "run_times": {"this_property": ["r²SCAN single point with electric field gradients (12 atoms, 360 k-points): 30 s on 4 vCPUs (Intel Xeon).", "r²SCAN single point (12 atoms, 360 k-points): 30 s on 4 vCPUs (AMD EPYC).", "Together these used 4.0 vCPU-minutes."]}}